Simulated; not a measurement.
{"formula": "Ru4Al3B2", "space_group": "P4/mmm", "property": "surface energy and work function", "of": {"face": "(2 1 0)", "terminations": ["Al, with Ru at 0.11 Å beneath it as cut", "Ru, with Al at 0.48 Å beneath it as cut"]}, "method": {"name": "r²SCAN on a slab", "program": "dft", "known_error": "In our r²SCAN tests, work functions were 0.2 eV too low on average and up to 0.7 (37 faces of 16 crystals), and five elements' mean surface energies within 21% of measurement; compounds' are untested."}, "notes": ["The surface stress is rough: in our test on one face of a metal, it went from 0.8 to 1.9 N/m with the mesh and the thickness.", "The cut breaks 36.0 Ru–Al (2.54 to 2.86 Å), 14.4 Ru–Ru (2.81 to 3.06 Å), 10.8 Al–B (2.33 to 2.62 Å), 7.2 Ru–B (2.26 Å) and 5.4 Al–Al (2.61 to 2.94 Å) bonds per nm², for the two new faces together.", "The slab's two sides differ, so its energy and stress are their means, and any pair of numbers is in the order of the terminations.", "The slab is bare and stoichiometric. A learned potential (PET-OMat) chose its cut and starting positions, from which r²SCAN relaxed it, with its middle held. A reconstruction may have been missed, and no other thickness was tried."], "caution": "Some of these results are doubtful; see the notes after them.", "structure": {"cell": {"a": 8.484, "c": 2.926}, "sites": [["Ru", "4j", 0.3239, 0.3239, 0], ["Ru", "4l", 0.2551, 0, 0], ["Al", "1b", 0, 0, 0.5], ["Al", "1d", 0.5, 0.5, 0.5], ["Al", "4o", 0.1536, 0.5, 0.5], ["B", "4k", 0.1942, 0.1942, 0.5]], "relaxed_in": "r²SCAN", "starting_structure": "a calculated one from the Materials Project", "slab": {"atoms": 54, "thickness_A": 11.4, "surface_cell": {"a": 2.93, "b": 18.97, "gamma": 90.0}}}, "values": {"mean_surface_energy_J_per_m2": 2.59, "work_function_eV": [4.02, 4.27], "mean_tensile_surface_stress_averaged_over_directions_N_per_m": 2.0, "outer_atoms_move_out_from_slab_middle_A": [{"Al": -0.03}, {"Ru": -0.04}]}, "ground_state": {"method": "r²SCAN", "program": "dft", "energy_above_hull_meV_per_atom": 0, "magnetic_order": "none"}, "notes_on_the_results": {"notes": ["The final run, on a finer mesh than the relaxation's, leaves forces of up to 0.09 eV/Å, so the moves are rough.", "Another cut of this face gives 2.56 J/m²."]}, "run_times": {"this_property": ["The learned potential PET-OMat, first guess at the structure, which DFT may not use (18 atoms): 9 s on 4 vCPUs (AMD EPYC).", "The learned potential PET-OMat, screening and relaxations of candidate slabs, 4 runs: from 57 s (at most 112 atoms, 1 face) to 3.6 min (at most 112 atoms, 8 faces) on 16 vCPUs, summing to 8.2 min.", "r²SCAN relaxation in a fixed cell, 3 runs (cell with vacuum, 6 steps): from 25 s (36 atoms, 52 k-points) to 86 s (108 atoms, 13 k-points) on 16 vCPUs (AMD EPYC), summing to 2.8 min.", "r²SCAN single point, 4 runs: from 18 s (18 atoms, 1,026 k-points) to 4.7 min (108 atoms, 38 k-points, cell with vacuum) on 16 vCPUs, summing to 6.8 min.", "r²SCAN single point, 5 runs: from 69 s (18 atoms, 1,045 k-points) to 5.0 min (36 atoms, 608 k-points) on 4 vCPUs, summing to 14 min.", "r²SCAN single point, 2 runs: 5 s (36 atoms, 684 k-points) and 8 s (108 atoms, 38 k-points, cell with vacuum) on one H100 GPU.", "r²SCAN relaxation in a fixed cell (36 atoms, 65 k-points, cell with vacuum, 6 steps): 1.9 min on 4 vCPUs (Intel Xeon 6975P-C).", "r²SCAN relaxation in a fixed cell, 2 runs (cell with vacuum): 61 s (72 atoms, 39 k-points, 5 steps) and 97 s (108 atoms, 13 k-points, 6 steps) on 16 vCPUs (AMD EPYC).", "Together these used 6.5 vCPU-hours and 13 s of an H100.", "These runs were for 6 cuts of its faces together."]}}